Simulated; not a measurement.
{"formula": "Bi2O2(SeO3)", "space_group": "Aem2", "property": "point defect", "of": {"defect": "N on O's site", "site": ["O", "8d", 0.4221, 0.1452, 0.1732]}, "method": {"name": "HSE06 supercell at one k-point, with the atoms held where r²SCAN+rVV10 left them after a search in PBEsol, and corrected for its size", "program": "VASP 6.6.1, with our DFT code for the band gap and the permittivities, and pydefect 0.10.1 for the correction", "known_error": "Only two deep acceptors' levels were checked, which were 0.06 and 0.13 eV deeper than measured."}, "notes": ["Only the nearest neighbours are listed, so longer bonds may be left out.", "In such a compound of Bi, HSE06's gap may be too wide as well as too narrow, and the levels' depths err with it.", "The remaining notes are on the crystal's structure and ground state.", "Without spin–orbit coupling, a wide gap in r²SCAN+rVV10 of an oxide of Bi is typically within about 10% of the measured edge of absorption.", "With spin–orbit coupling a gap in r²SCAN+rVV10 is usually too narrow, so it needn't be nearer the real one than the gap without."], "caution": "The crystal's structure or ground state is in some doubt; see the notes after the results.", "values": {"host_band_gap_eV": 4.06, "stable_charges": [1, 0, -1], "transition_levels": [{"charges": "+1/0", "above_valence_band_eV": 0.76, "below_conduction_band_eV": 3.3}, {"charges": "0/-1", "above_valence_band_eV": 1.08, "below_conduction_band_eV": 2.98}]}, "structure": {"cell": {"a": 11.324, "b": 16.244, "c": 5.475}, "sites": [["Bi", "4c", 0.1193, 0.25, 0], ["Bi", "4c", 0.379, 0.25, 0.4682], ["Bi", "8d", 0.1113, 0.0851, 0.4653], ["Se", "8d", 0.3599, 0.0852, 0.9533], ["O", "4a", 0, 0, 0.2499], ["O", "4c", 0.2045, 0.25, 0.3635], ["O", "8d", 0.0109, 0.1625, 0.1958], ["O", "8d", 0.2301, 0.0548, 0.0796], ["O", "8d", 0.3029, 0.1565, 0.7525], ["O", "8d", 0.4221, 0.1452, 0.1732]], "relaxed_in": "r²SCAN+rVV10", "starting_structure": "a measured one from the Crystallography Open Database"}, "ground_state": {"method": "r²SCAN+rVV10", "program": "our DFT code", "energy_above_hull_meV_per_atom": 0, "magnetic_order": "none"}, "notes_on_the_results": {"notes": ["Charges from +1 to −1 were calculated, in a supercell of 96 atoms whose images lie 11.3 Å apart. There, at one mean-value k-point, away from Γ, VASP relaxed ten defect structures with PBEsol, and then, with r²SCAN+rVV10, the best at each charge that the defect held. A relaxation stops, often at its first step in the second functional, once it is predicted to gain under 4 meV more in the first or 8 meV in the second, and that gain is counted. One that runs out of steps may have up to 50 meV left. The size correction (after Kumagai and Oba) uses a static permittivity taken as 14 to 117 by axis. In our DFT code's perturbation theory with r²SCAN a polar vibration is too near zero in frequency to fix the permittivity, and that vibration is taken as real and very soft. Of three sites it is on the one that is lowest at a charge of −1, by 0.08 and 0.27 eV in PBEsol. Its other charges were started only there, and on another site its levels may differ. Of the six sites that O has, only three were calculated.", "VASP then ran HSE06 on three of the defect's structures and on the perfect cell, with the atoms held. Those are the states that were stable in r²SCAN or might become so, and the hybrid hasn't tested any other charge. The valence-band top is the perfect cell's highest level, moved by r²SCAN's step from its k-point to the true top, and the gap of 4.1 eV is HSE06's by our DFT code. These values leave out spin–orbit coupling, which narrows the ground state's gap by 0.34 eV.", "As the Fermi level rises through the gap, the defect's charge goes from +1 to 0, then −1. (+1/0) lies 0.76 eV above the valence-band top and 3.30 eV below the conduction-band bottom. (0/−1) lies 1.08 eV above the valence-band top and 2.98 eV below the conduction-band bottom.", "Counting from the valence-band top, the study from r²SCAN+rVV10's energies, in the same gap, has (+1/0) at 0.77 eV; (0/−1) at 1.08 eV.", "At a charge of −1, it has 1 Se at 1.71 Å and 1 Bi at 2.22 Å, where O had 1 Se at 1.70 Å and 1 Bi at 2.40 Å. At a charge of 0, with one unpaired electron and 73% of the atoms' spin on one N, it has 1 Se at 1.75 Å, where O had 1 Se at 1.70 Å. At a charge of +1, it has 1 Se at 1.84 Å and 2 Bi at 2.16 to 2.48 Å, where O had 1 Se at 1.70 Å and 1 Bi at 2.40 Å, and lies 0.9 Å off the site, and one O atom has moved 1.0 Å towards the defect's site.", "The remaining notes are on the crystal's structure and ground state.", "The ground state's band edges weren't searched for again with spin–orbit coupling, so its gap with that may be too wide."]}, "run_times": {"this_property": ["Our DFT code, r²SCAN single point, 2 runs (32 atoms): 33 s (24 k-points) and 1.7 min (96 k-points) on 4 vCPUs (Intel Xeon 6975P-C).", "Our DFT code, r²SCAN single point with band energies, 4 runs (32 atoms): from 38 s (24 k-points, bands at 15 k-points) to 1.9 min (24 k-points, bands at 50 k-points) on 4 vCPUs, summing to 4.9 min.", "Our DFT code, HSE06 single point with band energies (32 atoms, 12 k-points, bands at 3 k-points): 2.4 min on 16 vCPUs (AMD EPYC).", "Our DFT code, r²SCAN DFPT Γ-point phonons, permittivity and Born charges with their ground state (32 atoms, 24 k-points, further k-points of its own for the field's response): 2.2 min on 16 vCPUs (AMD EPYC).", "Our DFT code, r²SCAN DFPT Γ-point phonons with their ground state (32 atoms, 80 k-points): 7.8 min on 16 vCPUs (Intel Xeon).", "pydefect, finite-size charge corrections, 11 runs: 2 to 3 s each on 4 vCPUs (AMD EPYC), summing to 29 s.", "Its runs, timed or not, include those on the perfect crystal, and the semilocal search for the defect's structures."]}}